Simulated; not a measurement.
{"formula": "Ba14SrCa", "space_group": "P4/mmm", "property": "orbital make-up of the electronic states", "method": {"name": "r²SCAN, with Löwdin's projections of the states", "program": "our DFT code", "known_error": "In our tests on 61 crystals, our DFT code and VASP agreed within 0.05 eV on a centre and 1 point on a share nine times in ten, but another choice of orbitals often changes a share by 10 to 60% of itself, and typically moves a centre by 0.1 eV, or by 0.3 for an early metal's d and 0.7 for a metal's p."}, "notes": ["Our DFT code projects the states on free atoms' orbitals, made orthogonal by Löwdin's method, and our own script averages over energy, so counts and shares are approximate."], "caution": "Some of these results are doubtful; see the notes after them.", "values": {"filled_shells": null, "shares_at_the_fermi_level_percent": null}, "structure": {"cell": {"a": 10.024, "c": 10.409}, "sites": [["Ba", "1a", 0, 0, 0], ["Ba", "1c", 0.5, 0.5, 0], ["Ba", "2e", 0, 0.5, 0.5], ["Ba", "2f", 0, 0.5, 0], ["Ba", "8r", 0.2533, 0.2533, 0.2576], ["Sr", "1b", 0, 0, 0.5], ["Ca", "1d", 0.5, 0.5, 0.5]], "relaxed_in": "r²SCAN", "starting_structure": "a calculated one from the Alexandria database"}, "ground_state": {"method": "r²SCAN", "program": "our DFT code", "energy_above_hull_meV_per_atom": 0, "magnetic_order": "ferromagnetic", "kind_of_order_is_decided_in_this_method": false}, "notes_on_the_results": {"notes": ["A run for this analysis departs from the ground state's: a moment differs by 0.64 μB. So one of the two isn't converged, or they are in different states. For that reason its figures, which follow, don't count as the crystal's values. Filled states per atom, of the shells that this analysis covers, with their centre, and in brackets their mean energies around the 10% and the 90% mark: Ba 5p, 6.0 electrons at −14.74 eV (−14.91 to −14.60). Energies are from the Fermi level, and states are counted down to −17 eV. A shell may have gaps between its marks, and a little weight in a distant band can pull either one far out.", "A run for this analysis departs from the ground state's: a moment differs by 0.64 μB. So one of the two isn't converged, or they are in different states. For that reason its figures, which follow, don't count as the crystal's values. States at the Fermi level, per eV and per atom of each element: Ba 5d 0.805, Sr 4d 0.609 and Ca 3d 0.464. So the states there are 80% Ba 5d, 4% Sr 4d, 3% Ca 3d and 12% in other orbitals. The d shells of Ba, Sr and Ca are wide enough to take in part of their neighbours' states, so their shares can be too high. All the states, of both spins, per eV and atom: 0.878 at the Fermi level. Below it they average 1.599 over 0.3 eV and 1.087 over 1.5 eV, and above it 1.227 and 2.156. Within 1.5 eV of the Fermi level, and averaged over about 0.1 eV, that density is highest (3.13) at +0.65 eV. It is lowest (0.48) at −1.40 eV.", "The remaining notes are on the crystal's structure and ground state.", "The magnetic order is undecided, since no order with opposed spins was tried. DFT often gives a metal weak moments that the real one lacks, so this one's may not be real."]}, "run_times": {"this_property": ["Our DFT code, r²SCAN single point with density of states, 8 runs (16 atoms, 7×7×7 k-mesh for the density of states, spin-polarised): from 5.9 min (4×4×4 k-mesh) to 11 min (180 k-points) on 16 vCPUs (AMD EPYC), summing to 65 min.", "Of these, the runs added for the analysis of the shells (methods run: r²SCAN) used 8.7 vCPU-hours.", "Of these, the runs added for the analysis of the Fermi level (methods run: r²SCAN) used 8.7 vCPU-hours.", "A calculation may also rest on runs that weren't added for it."]}}